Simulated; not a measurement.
{"series": "CF* → C* + F*, on the clean faces of conductors", "what_changes": "the face", "about": "These values are gathered from the members' own records, and the series may have further members that aren't given here. A pair of members is compared in the methods that have both. The methods disagree on it if two put it in opposite orders, each by more than any stated margin, and it's otherwise too close to tell if one is within that margin. Signs are counted likewise. A percentage is null where the mean size is within the margin. Agreement between methods doesn't show that they're right.", "quantities": [{"quantity": "the reaction's energy, in eV", "methods_and_checks": ["Plane-wave PAW DFT. rev-vdW-DF2 made the structures and vibrations, from starts that learned potentials proposed, and r²SCAN+rVV10, optB88-vdW and RPBE are single points on those structures. optB88-vdW is close kin to rev-vdW-DF2, so their agreement shows little, and RPBE has no dispersion, so it binds large fragments too weakly. A star marks what is adsorbed. Each fragment is alone in its cell on a clean face, where a film that grows is crowded and rough. Energies are electronic, with no zero-point energy unless they say so. Against 9 binding energies of H, O and small molecules on Ru, Rh and Ir, derived from measurements, the mean absolute error was 0.33 eV (29% of the mean size) in rev-vdW-DF2, 0.49 (43%) in r²SCAN+rVV10, 0.33 (29%) in optB88-vdW and 0.29 (25%) in RPBE. In rev-vdW-DF2, all of them were too strong. RPBE's error is mostly that of NH₃ and two alkanes, which it binds too weakly or not at all. In rev-vdW-DF2, 7 differences between them of over 0.2 eV (0.61 on average) were 25% off, and 100% had the right sign. So rev-vdW-DF2 missed our pass mark (0.2 eV and 25%, with differences under 50% off and 85% right in sign). Trends between faces are barely tested. No measured case had a halogen, a precursor or a large ligand, or was on Mo or a compound."], "members": [{"member": "Co(0001)", "rev-vdW-DF2": -0.19, "r²SCAN+rVV10": -0.42, "optB88-vdW": -0.25, "RPBE": 0.04}, {"member": "Cu(111)", "rev-vdW-DF2": 0.65, "r²SCAN+rVV10": 0.35, "optB88-vdW": 0.61, "RPBE": 0.87}, {"member": "Ir(100)", "rev-vdW-DF2": 0.0, "r²SCAN+rVV10": -0.15, "optB88-vdW": -0.03, "RPBE": 0.1}, {"member": "Ir(111)", "rev-vdW-DF2": 0.6, "r²SCAN+rVV10": 0.49, "optB88-vdW": 0.56, "RPBE": 0.67}, {"member": "Ir(211)", "rev-vdW-DF2": -0.16, "r²SCAN+rVV10": -0.34, "optB88-vdW": -0.21, "RPBE": -0.08}, {"member": "Mo(110)", "rev-vdW-DF2": -1.49, "r²SCAN+rVV10": -1.68, "optB88-vdW": -1.52, "RPBE": -1.19}, {"member": "Pt(111)", "rev-vdW-DF2": 1.13, "r²SCAN+rVV10": 0.99, "optB88-vdW": 1.11, "RPBE": 1.23}, {"member": "Rh(100)", "rev-vdW-DF2": -0.42, "r²SCAN+rVV10": -0.61, "optB88-vdW": -0.43, "RPBE": -0.3}, {"member": "Rh(111)", "rev-vdW-DF2": 0.44, "r²SCAN+rVV10": 0.21, "optB88-vdW": 0.41, "RPBE": 0.61}, {"member": "Rh(211)", "rev-vdW-DF2": -0.61, "r²SCAN+rVV10": -0.81, "optB88-vdW": -0.57, "RPBE": -0.45}, {"member": "Ru(0001)", "rev-vdW-DF2": -0.33, "r²SCAN+rVV10": -0.53, "optB88-vdW": -0.36, "RPBE": -0.17}, {"member": "W(110)", "rev-vdW-DF2": -1.32, "r²SCAN+rVV10": -1.5, "optB88-vdW": -1.34, "RPBE": -1.05}], "agreement": {"margin": 0.05, "all methods but RPBE": {"on_each_member's_sign": {"agree": 11, "disagree": 0, "too_close_to_tell": 1}, "on_each_pair's_order": {"agree": 64, "disagree": 0, "too_close_to_tell": 2}}, "all methods": {"on_each_member's_sign": {"agree": 10, "disagree": 1, "too_close_to_tell": 1}, "on_each_pair's_order": {"agree": 64, "disagree": 2}}, "r²SCAN+rVV10 against rev-vdW-DF2": {"on_each_member's_sign": {"agree": 11, "disagree": 0, "too_close_to_tell": 1}, "on_each_pair's_order": {"agree": 64, "disagree": 0, "too_close_to_tell": 2}, "mean_difference": -0.192, "mean_absolute_difference_as_percent_of_the_mean_size": 31.3, "mean_absolute_difference_in_changes_between_members_as_percent_of_their_mean_size": 6.0}, "optB88-vdW against rev-vdW-DF2": {"on_each_member's_sign": {"agree": 11, "disagree": 0, "too_close_to_tell": 1}, "on_each_pair's_order": {"agree": 64, "disagree": 0, "too_close_to_tell": 2}, "mean_difference": -0.0267, "mean_absolute_difference_as_percent_of_the_mean_size": 5.4, "mean_absolute_difference_in_changes_between_members_as_percent_of_their_mean_size": 2.8}, "RPBE against rev-vdW-DF2": {"on_each_member's_sign": {"agree": 10, "disagree": 0, "too_close_to_tell": 2}, "on_each_pair's_order": {"agree": 64, "disagree": 0, "too_close_to_tell": 2}, "mean_difference": 0.165, "mean_absolute_difference_as_percent_of_the_mean_size": 27.0, "mean_absolute_difference_in_changes_between_members_as_percent_of_their_mean_size": 9.8}}}, {"quantity": "the barrier, as the rise from the reactants to the highest of them, the top and the products, in eV", "methods_and_checks": ["Plane-wave PAW DFT. rev-vdW-DF2 made the structures and vibrations, from starts that learned potentials proposed, and r²SCAN+rVV10, optB88-vdW and RPBE are single points on those structures. optB88-vdW is close kin to rev-vdW-DF2, so their agreement shows little, and RPBE has no dispersion, so it binds large fragments too weakly. A star marks what is adsorbed. Each fragment is alone in its cell on a clean face, where a film that grows is crowded and rough. Energies are electronic, with no zero-point energy unless they say so. Against 15 barriers of small molecules on Ru, Rh, Ir and NiAl, derived from measurements (three are those of functionals that match molecular beams, one of them RPBE), the mean absolute error was 0.41 eV (46% of the mean size) in rev-vdW-DF2, 0.50 (55%) in r²SCAN+rVV10, 0.35 (39%) in optB88-vdW and 0.16 (18%) in RPBE. On average rev-vdW-DF2 put the 7 from the gas 0.56 eV (77%) too low, the 5 splittings on the surface 0.29 eV (31%) too low and the 3 recombinations 0.28 eV (22%) too high. In rev-vdW-DF2, 29 differences between them of over 0.2 eV (0.87 on average) were 58% off, and 86% had the right sign. So rev-vdW-DF2 missed our pass mark (0.2 eV and 25%, with differences under 50% off and 85% right in sign). RPBE met it. Trends between faces are barely tested. No measured case had a halogen, a precursor or a large ligand, or was on Mo or a silicide."], "members": [{"member": "Co(0001)", "rev-vdW-DF2": 1.23, "r²SCAN+rVV10": 1.29, "optB88-vdW": 1.19, "RPBE": 1.35}, {"member": "Cu(111)", "rev-vdW-DF2": 1.73, "r²SCAN+rVV10": 1.66, "optB88-vdW": 1.7, "RPBE": 1.86}, {"member": "Ir(100)", "rev-vdW-DF2": 1.31, "r²SCAN+rVV10": 1.4, "optB88-vdW": 1.28, "RPBE": 1.34}, {"member": "Ir(111)", "rev-vdW-DF2": 1.57, "r²SCAN+rVV10": 1.59, "optB88-vdW": 1.55, "RPBE": 1.65}, {"member": "Ir(211)", "rev-vdW-DF2": 1.04, "r²SCAN+rVV10": 1.03, "optB88-vdW": 1.07, "RPBE": 1.22}, {"member": "Mo(110)", "rev-vdW-DF2": 0.64, "r²SCAN+rVV10": 0.71, "optB88-vdW": 0.62, "RPBE": 0.76}, {"member": "Pt(111)", "rev-vdW-DF2": 1.81, "r²SCAN+rVV10": 1.78, "optB88-vdW": 1.8, "RPBE": 1.94}, {"member": "Rh(100)", "rev-vdW-DF2": 0.97, "r²SCAN+rVV10": 0.99, "optB88-vdW": 0.96, "RPBE": 1.0}, {"member": "Rh(111)", "rev-vdW-DF2": 1.49, "r²SCAN+rVV10": 1.49, "optB88-vdW": 1.47, "RPBE": 1.56}, {"member": "Rh(211)", "rev-vdW-DF2": 0.73, "r²SCAN+rVV10": 0.7, "optB88-vdW": 0.74, "RPBE": 0.92}, {"member": "Ru(0001)", "rev-vdW-DF2": 0.97, "r²SCAN+rVV10": 0.96, "optB88-vdW": 0.95, "RPBE": 1.04}, {"member": "W(110)", "rev-vdW-DF2": 0.7, "r²SCAN+rVV10": 0.76, "optB88-vdW": 0.69, "RPBE": 0.82}], "agreement": {"margin": 0.05, "all methods but RPBE": {"on_each_member's_sign": {"agree": 12, "disagree": 0}, "on_each_pair's_order": {"agree": 61, "disagree": 0, "too_close_to_tell": 5}}, "all methods": {"on_each_member's_sign": {"agree": 12, "disagree": 0}, "on_each_pair's_order": {"agree": 60, "disagree": 1, "too_close_to_tell": 5}}, "r²SCAN+rVV10 against rev-vdW-DF2": {"on_each_member's_sign": {"agree": 12, "disagree": 0}, "on_each_pair's_order": {"agree": 61, "disagree": 0, "too_close_to_tell": 5}, "mean_difference": 0.0142, "mean_absolute_difference_as_percent_of_the_mean_size": 3.3, "mean_absolute_difference_in_changes_between_members_as_percent_of_their_mean_size": 11.8}, "optB88-vdW against rev-vdW-DF2": {"on_each_member's_sign": {"agree": 12, "disagree": 0}, "on_each_pair's_order": {"agree": 64, "disagree": 0, "too_close_to_tell": 2}, "mean_difference": -0.0142, "mean_absolute_difference_as_percent_of_the_mean_size": 1.8, "mean_absolute_difference_in_changes_between_members_as_percent_of_their_mean_size": 4.2}, "RPBE against rev-vdW-DF2": {"on_each_member's_sign": {"agree": 12, "disagree": 0}, "on_each_pair's_order": {"agree": 63, "disagree": 0, "too_close_to_tell": 3}, "mean_difference": 0.106, "mean_absolute_difference_as_percent_of_the_mean_size": 8.9, "mean_absolute_difference_in_changes_between_members_as_percent_of_their_mean_size": 12.4}}}]}